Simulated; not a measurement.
{"film": "amorphous Si₃N₄", "guest": "Zr", "charge": "0", "method": "Plane-wave PAW DFT in our DFT code, at Γ, in fixed periodic cells with one added atom of the guest. Many starts were proposed by a learned potential, and r²SCAN found every structure here, with a cutoff of 330 eV, coarse grids and a held total spin. Energies are single points at those structures, with a free spin and the program's search for lower electronic states, in r²SCAN, r²SCAN+rVV10 and PBEsol at 570 eV, and in HSE06 and DD-PBE0 at 510 eV. (The cutoffs are smooth, and the program's warnings quote their upper ends, 10% higher.) Another method may prefer another site, spin or path than r²SCAN's. DD-PBE0 is PBE0 with 1/ε∞ of exact exchange, here 0.24. A full shell with a wide gap was tested for a magnetic state only in r²SCAN. There is no spin–orbit coupling, and no thermal or zero-point term. A cell's highest filled and lowest empty Kohn–Sham levels are given where they lie at the guest, shifted for its images, which can put them outside the gap.", "cells": "The film is modelled by 6 periodic cells, with no surface, which were chosen from 32 for a low energy, a wide gap and few dangling bonds. First learned NEP potentials quenched them from the melt at a median rate of about 20 K/ps and a chosen density, with springs against gas molecules, and the learned PET-MAD-S 1.6 annealed those. r²SCAN, in an earlier build of our DFT code, then aged each by keeping whichever of over 100 local disturbances lowered it, and r²SCAN+rVV10 relaxed it to zero stress. This record uses 4 of them.", "check_against_measurements": "This film and charge haven't been checked. In the method's main check, which it missed, singly charged ions' barriers in SiO₂ and As₂Se₃ were about a quarter too low. Six looser comparisons were from 56% too low to 31% too high, and four disputed or doubtful measurements were missed by factors of 2 to 9.", "known_errors": "Cells' barriers scatter by a median 21% of their mean. A missed chain leaves a barrier too high, and a missed site too low. Searched twice as hard from another seed, 11 barriers under 2.8 eV moved by a mean of 7% (37% at worst). Higher ones are usually too high: 11 moved by a mean of 12% (39% at worst), mostly downwards. The RPA, at r²SCAN's structures, differed from 113 full shells' barriers by a mean of 4%, and VASP's r²SCAN from 14 barriers by 1%. In cells four times as large, 9 barriers at charge +1 moved by a mean of 1.4%, and 3 other saddles weren't found again. Real films have rarer and deeper traps, and other defects, than a few small cells do.", "film_alone": {"atoms_in_a_cell": {"N": 64, "Si": 48}, "density_g_per_cm3": 3.08, "r²SCAN_permittivity_at_Γ_as_a_median_of_three_cells": {"static": 8.44, "optical": 4.11}, "gap_at_Γ_eV": {"r²SCAN": 3.44, "r²SCAN+rVV10": 3.4, "PBEsol": 2.91, "HSE06": 4.31, "DD-PBE0": 4.98}, "flaws_summed_over_these_cells": {"N with 4 bonds": 14, "N with 2 bonds": 8, "Si with 5 bonds": 6}}, "definitions": "A cell's barrier is the highest top on the lowest chain of hops found that takes the guest from its lowest site to a site at least 10 Å away, and counts from the lowest site. The search, in r²SCAN, pulled the guest from the low sites in many directions, ran elastic bands between some of them, converged the saddles that mattered, and relaxed to both sides of each. The other methods were run only at the first site and r²SCAN's one or two highest tops, so they can miss their own highest. It's that atom's own barrier, with no field and no other defect. The charge is the whole cell's, and the barrier has no correction for its images. The film's strain energy is that of its atoms as they stand, with the guest taken away, over the untouched film. Its lasting change compares the last site with the first, each emptied and relaxed. Two of the film's atoms count as bonded up to 0.33 Å over their covalent radii's sum, unless both are Si, Ge, B or P and they share two or more N, O or C neighbours. A bond is listed as broken or made only if their distance also changes by over 0.5 Å, and a metal's contacts with metals, Si or Ge aren't listed.", "this_charge's_mean_energy_over_the_stablest_at_mid-gap_eV": {"r²SCAN": 0.0, "HSE06": 0.0}, "mean_barrier_eV": {"r²SCAN": 5.41, "r²SCAN+rVV10": 5.39, "PBEsol": 4.87, "HSE06": 5.42, "DD-PBE0": 5.43}, "methods_spread_percent_of_r²SCAN's": 10, "methods_agree_on_the_cells'_order": true, "rates": {"about": "log₁₀ of the rate a second of such a move, from each method's mean barrier, with an assumed prefactor of 10¹³ a second, no field, and the film and the charge unchanged. An error of 0.2 eV is 1.5 powers of ten at 400 °C.", "100 °C": {"r²SCAN": -60.1, "r²SCAN+rVV10": -59.8, "PBEsol": -52.8, "HSE06": -60.2, "DD-PBE0": -60.3, "r²SCAN's_slowest_and_fastest_cells": [-78.8, -37.9]}, "400 °C": {"r²SCAN": -27.5, "r²SCAN+rVV10": -27.4, "PBEsol": -23.5, "HSE06": -27.6, "DD-PBE0": -27.7, "r²SCAN's_slowest_and_fastest_cells": [-37.9, -15.2]}}, "by_cell": {"cell 1": {"search": "13 paths that a learned potential proposed, 803 pulls (354 of them drawing together atoms of the film that had lost a bond) and 12 bands met 292 sites and 94 converged saddles, in 27,511 force calls, of which the last 7,527 gained little or nothing.", "barrier_eV": {"r²SCAN": 3.77, "r²SCAN+rVV10": 3.67, "PBEsol": 3.51, "HSE06": 4.19, "DD-PBE0": 4.2}, "r²SCAN": {"lowest_site": {"film's_bonds_changed": {"broken": {"Si–N": 5}, "made": {"Si–N": 4}}, "neighbours_Å": "N 2.30, N 2.31, N 2.35, N 2.36, Si 2.52, N 2.58, Si 2.62", "guest's_Bader_charge_e": 1.93, "cell's_moment_μB": 0, "highest_filled_level": {"over_the_film's_valence_edge_eV": 0.94, "share_on_the_guest": 0.3}, "lowest_empty_level": {"over_the_film's_valence_edge_eV": 3.0, "share_on_the_guest": 0.57}, "film's_strain_energy_eV": 6.16, "atoms_within_3.6_Å_of_the_guest_xyz": "N -0.76 0.29 2.15; N -1.59 -1.68 0.08; N 1.05 -0.21 -2.10; N 0.91 -2.03 0.78; Si 2.36 0.28 0.86; N -1.43 2.12 0.27; Si 0.28 2.47 0.80; Si -0.59 -2.75 0.93; Si -2.07 1.28 1.68; N -2.52 -0.58 -1.69; Si 0.60 0.81 3.06; Si -1.83 -2.15 -1.64; Si -3.16 -0.83 -0.02; N 1.65 2.37 -1.62; Si 2.67 -1.06 -1.66; N 2.09 0.05 2.58; Si 1.11 1.39 -2.83; N 3.36 -0.90 -0.09; Si 0.70 -1.64 -3.04"}, "highest_top": {"distance_from_the_lowest_site_Å": 10.1, "film's_bonds_changed_since_then": {"broken": {"Si–N": 5}, "made": {"Si–N": 3}}, "neighbours_Å": "N 2.03, N 2.25, N 2.34, N 2.50, N 2.62, N 2.66, N 2.77", "guest's_Bader_charge_e": 2.18, "cell's_moment_μB": 0.0, "guest's_Hirshfeld_moment_μB": 0.35, "film's_strain_energy_eV": 10.72, "atoms_within_3.6_Å_of_the_guest_xyz": "N -1.91 -0.27 -0.63; N 0.51 1.86 1.16; N 1.52 1.28 -1.24; N 0.76 -0.46 2.34; N -1.21 1.91 -1.31; N 2.14 -1.56 0.21; N -0.26 -2.52 1.11; Si -1.79 0.53 -2.23; Si 1.30 -2.03 1.71; Si 1.28 2.75 -0.21; Si 1.65 1.06 2.35; N -0.36 0.15 -3.13; Si -2.56 1.98 -0.24; Si -1.00 2.29 2.18; Si 1.19 0.89 -2.99; N -1.66 -2.67 -1.40; Si -0.52 -3.47 -0.35; Si -3.03 -1.84 -0.46; N -2.42 2.30 1.33"}, "hops": [{"top_eV": 3.47, "neighbours_at_the_top_Å": "N 1.97, N 2.08, N 2.16, Si 2.47, N 2.61", "next_site_eV": 2.25, "neighbours_there_Å": "N 2.08, N 2.13, N 2.23, N 2.53, N 2.65, N 2.74, N 2.89", "guest_moves_Å": 3.3, "film's_largest_move_Å": 0.9, "lesser_sites_passed": 1}, {"top_eV": 3.65, "top_is": "the highest point of a pull or a band, as no saddle converged", "neighbours_at_the_top_Å": "N 2.03, N 2.16, N 2.25, N 2.47, N 2.57, N 2.77, N 2.81", "next_site_eV": 2.02, "neighbours_there_Å": "N 2.22, N 2.35, N 2.48, N 2.54, N 2.58, Si 2.68, N 2.79, N 2.86, N 2.88", "guest_moves_Å": 0.6, "film's_largest_move_Å": 1.3}, {"top_eV": 3.35, "neighbours_at_the_top_Å": "N 2.02, N 2.22, N 2.29, N 2.42, N 2.58, Si 2.61", "next_site_eV": 2.22, "neighbours_there_Å": "N 2.08, N 2.08, N 2.25, N 2.52, Si 2.61, N 2.73", "guest_moves_Å": 2.1, "film's_largest_move_Å": 1.4, "lesser_sites_passed": 3}, {"top_eV": 2.96, "neighbours_at_the_top_Å": "N 2.02, N 2.21, N 2.27, N 2.35", "next_site_eV": 1.36, "neighbours_there_Å": "N 1.98, N 2.06, N 2.31, N 2.49, Si 2.66, N 2.95", "guest_moves_Å": 1.0, "film's_largest_move_Å": 0.9}, {"top_eV": 3.51, "neighbours_at_the_top_Å": "N 2.04, N 2.24, Si 2.38, N 2.39, N 2.39, N 2.49, N 2.72", "next_site_eV": 2.04, "neighbours_there_Å": "N 2.04, N 2.23, N 2.30, N 2.44, N 2.57, Si 2.65, N 2.65, N 2.75", "guest_moves_Å": 3.5, "film's_largest_move_Å": 1.5, "lesser_sites_passed": 4}, {"top_eV": 3.77, "neighbours_at_the_top_Å": "N 2.03, N 2.25, N 2.34, N 2.50, N 2.62, N 2.66, N 2.77", "next_site_eV": 1.58, "neighbours_there_Å": "N 1.86, N 2.27, N 2.27, N 2.35, N 2.40, N 2.65", "guest_moves_Å": 4.8, "film's_largest_move_Å": 1.2, "lesser_sites_passed": 6}], "film's_bonds_changed_at_the_end": {"broken": {"Si–N": 7}, "made": {"Si–N": 6, "Si–Si": 2}}, "lasting_change_in_the_film_eV": 0.49}}, "cell 2": {"search": "9 paths that a learned potential proposed, 452 pulls (176 of them drawing together atoms of the film that had lost a bond) and 18 bands met 238 sites and 54 converged saddles, in 18,570 force calls, of which the last 7,512 gained little or nothing.", "barrier_eV": {"r²SCAN": 6.8, "r²SCAN+rVV10": 6.78, "PBEsol": 5.83, "HSE06": 6.67, "DD-PBE0": 6.69}, "r²SCAN": {"lowest_site": {"film's_bonds_changed": {"broken": {"Si–N": 10}, "made": {"Si–N": 5, "Si–Si": 1}}, "neighbours_Å": "N 2.07, N 2.15, N 2.19, N 2.26, N 2.31, Si 2.93", "cell's_moment_μB": 0, "highest_filled_level": {"over_the_film's_valence_edge_eV": 0.2, "share_on_the_guest": 0.04}, "lowest_empty_level": {"over_the_film's_valence_edge_eV": 2.85, "share_on_the_guest": 0.38}, "film's_strain_energy_eV": 10.77, "atoms_within_3.6_Å_of_the_guest_xyz": "N 1.81 0.92 -0.40; N 0.05 -2.13 -0.32; N -1.81 0.25 1.22; N -0.64 -0.13 -2.16; N 1.11 -0.57 1.94; Si -2.76 -0.83 0.24; Si -1.96 2.03 -0.77; Si -2.00 -1.12 -1.93; N -0.12 2.26 2.10; Si 3.11 -0.19 -0.71; Si 1.79 2.33 -1.37; Si -1.60 1.43 2.47; Si -0.96 -3.11 0.61; Si 1.58 -2.82 -0.77; N 2.49 -1.61 -1.51; Si 2.70 -0.01 2.05; Si 0.39 -1.83 2.84; Si 0.10 0.82 -3.32"}, "highest_top": {"distance_from_the_lowest_site_Å": 8.0, "film's_bonds_changed_since_then": {"broken": {"Si–N": 7, "Si–Si": 1}, "made": {"Si–N": 11}}, "neighbours_Å": "N 2.00, N 2.05, N 2.06, N 2.22, Si 2.28, N 2.75", "guest's_Bader_charge_e": 1.98, "cell's_moment_μB": 0, "highest_filled_level": {"over_the_film's_valence_edge_eV": 1.53, "share_on_the_guest": 0.19}, "lowest_empty_level": {"over_the_film's_valence_edge_eV": 3.15, "share_on_the_guest": 0.31}, "film's_strain_energy_eV": 10.53, "atoms_within_3.6_Å_of_the_guest_xyz": "N 1.24 -0.02 -1.56; N -0.83 -1.84 -0.35; N 0.82 -0.83 1.71; N -1.86 0.95 0.76; Si -0.87 2.08 -0.33; Si 0.08 -2.47 0.92; N -1.11 1.25 -2.18; Si 1.04 -1.68 -2.37; Si 0.33 0.70 -3.03; Si -0.42 -1.06 2.95; Si 2.51 1.12 -1.81; Si -2.39 -2.13 -0.92; Si 2.55 -0.91 2.03; Si -1.81 1.55 2.43; N -3.30 -0.73 -0.88; N -0.88 -2.54 2.25; Si -3.48 0.31 0.50"}, "hops": [{"top_eV": 5.8, "top_is": "the highest point of a pull or a band, as no saddle converged", "neighbours_at_the_top_Å": "N 2.14, N 2.16, N 2.25, N 2.41, N 2.70", "next_site_eV": 0.78, "neighbours_there_Å": "N 2.05, N 2.14, N 2.31, N 2.37, N 2.44, Si 2.58, N 2.78", "guest_moves_Å": 3.7, "film's_largest_move_Å": 3.5, "lesser_sites_passed": 10}, {"top_eV": 3.17, "neighbours_at_the_top_Å": "N 2.21, N 2.22, N 2.27, N 2.40, N 2.51, N 2.51, Si 2.70, N 2.96", "next_site_eV": 1.55, "neighbours_there_Å": "N 2.09, N 2.19, N 2.26, N 2.27, N 2.30, N 2.67, N 2.99", "guest_moves_Å": 0.8, "film's_largest_move_Å": 1.1}, {"top_eV": 5.75, "neighbours_at_the_top_Å": "N 2.20, N 2.22, N 2.26, N 2.36, Si 2.46, Si 2.56, N 2.58, N 2.60", "next_site_eV": 3.65, "neighbours_there_Å": "N 2.14, N 2.16, N 2.33, Si 2.43, Si 2.60, N 2.70, N 2.76", "guest_moves_Å": 4.0, "film's_largest_move_Å": 1.4, "lesser_sites_passed": 5}, {"top_eV": 6.8, "neighbours_at_the_top_Å": "N 2.00, N 2.05, N 2.06, N 2.22, Si 2.28, N 2.75", "next_site_eV": 3.55, "neighbours_there_Å": "N 2.01, N 2.06, N 2.13, N 2.16, N 2.42, Si 2.43, N 2.85", "guest_moves_Å": 2.5, "film's_largest_move_Å": 1.4}, {"top_eV": 5.52, "neighbours_at_the_top_Å": "N 1.93, N 2.15, N 2.29, N 2.32, N 2.34, Si 2.38, N 2.43", "next_site_eV": 3.61, "neighbours_there_Å": "N 2.00, N 2.01, N 2.14, N 2.22, N 2.55, Si 2.56, N 2.72", "guest_moves_Å": 0.9, "film's_largest_move_Å": 2.1}, {"top_eV": 5.25, "neighbours_at_the_top_Å": "N 1.96, N 2.10, N 2.26, N 2.27, Si 2.51, N 2.59, N 2.60", "next_site_eV": 5.22, "neighbours_there_Å": "N 1.94, N 2.14, N 2.20, N 2.27, N 2.45, Si 2.54, N 2.85, N 3.01", "guest_moves_Å": 0.9, "film's_largest_move_Å": 1.0}], "film's_bonds_changed_at_the_end": {"broken": {"Si–N": 8, "Si–Si": 1}, "made": {"Si–N": 11}}, "lasting_change_in_the_film_eV": -6.14}}, "cell 3": {"search": "4 paths that a learned potential proposed, 332 pulls (93 of them drawing together atoms of the film that had lost a bond) and 13 bands met 138 sites and 29 converged saddles, in 11,196 force calls, of which the last 7,133 gained little or nothing.", "barrier_eV": {"r²SCAN": 5.06, "r²SCAN+rVV10": 5.14, "PBEsol": 4.85, "HSE06": 4.91, "DD-PBE0": 4.92}, "r²SCAN": {"lowest_site": {"film's_bonds_changed": {"broken": {"Si–N": 5}, "made": {"Si–N": 2, "Si–Si": 1}}, "neighbours_Å": "N 2.01, N 2.10, N 2.14, N 2.14, N 2.63, Si 2.96", "guest's_Bader_charge_e": 2.38, "cell's_moment_μB": 0, "highest_filled_level": {"over_the_film's_valence_edge_eV": 0.76, "share_on_the_guest": 0.06}, "lowest_empty_level": {"over_the_film's_valence_edge_eV": 3.2, "share_on_the_guest": 0.52}, "film's_strain_energy_eV": 10.97, "atoms_within_3.6_Å_of_the_guest_xyz": "N -1.21 1.52 -0.53; N 1.80 0.96 -0.46; N -0.36 0.34 2.08; N -1.40 -1.53 -0.57; N 2.07 -0.84 1.40; Si -0.34 -2.79 -0.76; Si 1.11 -0.19 2.72; Si 1.03 -0.91 -2.62; N 1.09 -2.38 -1.63; Si 3.05 0.30 0.46; Si -2.57 1.72 0.55; Si 1.88 1.47 -2.08; N 0.43 -3.07 0.83; Si -3.03 -1.08 -0.48; Si -0.99 2.46 -1.93; N -3.30 0.13 0.83; Si 2.04 -2.57 1.31; Si -0.97 1.62 3.03"}, "highest_top": {"distance_from_the_lowest_site_Å": 4.5, "film's_bonds_changed_since_then": {"broken": {"Si–N": 4, "Si–Si": 1}, "made": {"Si–N": 4, "Si–Si": 1}}, "neighbours_Å": "N 1.94, N 2.04, N 2.13, N 2.39, Si 2.45, Si 2.50, N 2.55", "guest's_Bader_charge_e": 1.99, "cell's_moment_μB": 0, "highest_filled_level": {"over_the_film's_valence_edge_eV": 0.82, "share_on_the_guest": 0.2}, "lowest_empty_level": {"over_the_film's_valence_edge_eV": 2.96, "share_on_the_guest": 0.35}, "film's_strain_energy_eV": 9.93, "atoms_within_3.6_Å_of_the_guest_xyz": "N -1.26 0.92 1.15; N 1.30 1.33 0.84; N 0.23 0.51 -2.06; N 1.96 -1.27 -0.47; Si 1.05 -0.97 -1.99; Si -0.09 2.25 1.07; Si -0.38 -1.44 2.01; N -0.07 -2.14 -1.39; Si 0.84 -2.62 0.03; Si -0.70 1.90 -1.97; N -0.44 2.90 -0.51; N 0.74 -0.54 2.95; N -2.36 1.58 -1.52; Si 2.99 1.22 0.95; N -0.02 -3.06 1.54; Si -2.77 1.17 1.79; N -2.14 -1.02 -2.69"}, "hops": [{"top_eV": 3.95, "neighbours_at_the_top_Å": "N 2.18, N 2.32, N 2.33, N 2.48, N 2.49, Si 2.53, N 2.94, N 3.03, Si 3.05", "next_site_eV": 0.93, "neighbours_there_Å": "N 2.18, N 2.18, N 2.22, N 2.45, N 3.01", "guest_moves_Å": 3.4, "film's_largest_move_Å": 3.0, "lesser_sites_passed": 4}, {"top_eV": 2.9, "neighbours_at_the_top_Å": "N 2.07, N 2.27, N 2.49, N 2.65, Si 2.73, Si 3.22", "next_site_eV": 0.75, "neighbours_there_Å": "N 2.19, N 2.25, N 2.33, N 2.58, Si 2.64, N 2.85", "guest_moves_Å": 0.1, "film's_largest_move_Å": 0.6, "lesser_sites_passed": 4}, {"top_eV": 2.14, "neighbours_at_the_top_Å": "N 2.13, N 2.27, N 2.34, N 2.48, Si 2.66, N 3.01", "next_site_eV": 0.38, "neighbours_there_Å": "N 2.10, N 2.12, N 2.26, N 2.36, N 2.68, Si 2.78, N 2.94", "guest_moves_Å": 0.3, "film's_largest_move_Å": 1.1}, {"top_eV": 5.06, "neighbours_at_the_top_Å": "N 1.94, N 2.04, N 2.13, N 2.39, Si 2.45, Si 2.50, N 2.55", "next_site_eV": 0.98, "neighbours_there_Å": "N 2.07, N 2.15, N 2.17, N 2.35, N 2.36, Si 2.65, N 2.80", "guest_moves_Å": 4.3, "film's_largest_move_Å": 1.1, "lesser_sites_passed": 5}, {"top_eV": 4.34, "neighbours_at_the_top_Å": "N 2.08, N 2.27, N 2.32, N 2.34, N 2.35, Si 2.62, N 2.85, N 2.89, N 3.05", "next_site_eV": 2.63, "neighbours_there_Å": "N 2.02, N 2.06, N 2.12, N 2.43, N 2.75, N 2.90, N 2.94", "guest_moves_Å": 3.0, "film's_largest_move_Å": 1.5, "lesser_sites_passed": 4}, {"top_eV": 4.32, "neighbours_at_the_top_Å": "N 2.13, N 2.15, N 2.24, Si 2.46, N 2.57, N 2.65, N 2.76, N 2.81, N 3.02", "next_site_eV": 1.38, "neighbours_there_Å": "N 1.99, N 2.09, N 2.15, N 2.33, N 2.49, N 2.86", "guest_moves_Å": 3.3, "film's_largest_move_Å": 2.2, "lesser_sites_passed": 2}], "film's_bonds_changed_at_the_end": {"broken": {"Si–N": 7, "Si–Si": 1}, "made": {"Si–N": 6, "Si–Si": 2}}, "lasting_change_in_the_film_eV": -3.88}}, "cell 4": {"search": "7 paths that a learned potential proposed, 449 pulls (181 of them drawing together atoms of the film that had lost a bond) and 19 bands met 214 sites and 52 converged saddles, in 18,639 force calls, of which the last 7,859 gained little or nothing.", "barrier_eV": {"r²SCAN": 6.01, "r²SCAN+rVV10": 5.99, "PBEsol": 5.3, "HSE06": 5.91, "DD-PBE0": 5.91}, "r²SCAN": {"lowest_site": {"film's_bonds_changed": {"broken": {"Si–N": 4}, "made": {"Si–N": 3}}, "neighbours_Å": "N 2.12, N 2.20, N 2.26, N 2.42, Si 2.57, Si 2.67", "guest's_Bader_charge_e": 2.02, "cell's_moment_μB": 0, "highest_filled_level": {"over_the_film's_valence_edge_eV": 0.61, "share_on_the_guest": 0.2}, "lowest_empty_level": {"over_the_film's_valence_edge_eV": 2.51, "share_on_the_guest": 0.52}, "film's_strain_energy_eV": 5.1, "atoms_within_3.6_Å_of_the_guest_xyz": "N -0.18 -0.99 1.86; N 1.47 1.57 0.46; N 0.61 -2.15 -0.35; N -0.08 1.72 -1.70; Si 0.77 0.26 -2.44; Si -2.39 1.16 0.28; Si 0.01 -2.57 1.26; N -1.60 1.81 1.73; Si 0.79 2.81 -0.62; N 2.49 0.31 -1.84; Si 2.87 1.54 -0.75; Si -0.13 -2.82 -1.84; Si 0.59 -0.47 3.30; Si 1.87 1.97 2.09; N 2.04 0.47 2.90"}, "highest_top": {"distance_from_the_lowest_site_Å": 8.2, "film's_bonds_changed_since_then": {"broken": {"Si–N": 7}, "made": {"Si–N": 4, "Si–Si": 2}}, "neighbours_Å": "N 2.03, N 2.11, N 2.16, N 2.21, N 2.33, N 2.36", "cell's_moment_μB": 0, "lowest_empty_level": {"over_the_film's_valence_edge_eV": 2.22, "share_on_the_guest": 0.48}, "film's_strain_energy_eV": 14.11, "atoms_within_3.6_Å_of_the_guest_xyz": "N -0.88 1.13 1.44; N 0.21 2.00 -0.65; N 0.37 -2.07 -0.50; N 2.03 -0.18 0.86; N 0.31 -0.08 -2.31; N -1.30 -1.32 1.46; Si -0.32 1.51 -2.15; Si -0.07 -2.53 1.05; Si 1.09 -1.62 -1.92; Si -1.02 -0.04 2.63; Si 1.77 2.25 -0.17; Si 1.83 -0.86 2.46; Si -2.95 -1.04 0.72; N -3.07 -0.67 -0.96; N 0.51 -0.17 3.29; Si -1.58 2.65 1.37; N -1.97 1.38 -2.37; Si 3.23 -1.05 -0.04; N 1.31 -2.45 2.11; N 2.85 -1.16 -1.81; N 2.73 1.81 -1.48"}, "hops": [{"top_eV": 3.75, "top_is": "the highest point of a pull or a band, as no saddle converged", "neighbours_at_the_top_Å": "N 2.42, N 2.48, Si 2.51, N 2.59, N 2.66, N 2.69, N 2.77, Si 2.84, N 2.85", "next_site_eV": 1.92, "neighbours_there_Å": "N 2.20, N 2.44, N 2.46, Si 2.47, Si 2.51, N 2.54, N 2.61", "guest_moves_Å": 2.8, "film's_largest_move_Å": 1.2, "lesser_sites_passed": 4}, {"top_eV": 2.46, "neighbours_at_the_top_Å": "N 2.17, N 2.48, N 2.64, N 2.69, N 2.98", "next_site_eV": 1.28, "neighbours_there_Å": "N 2.05, N 2.20, N 2.28, N 2.34, Si 2.59, N 2.71, N 3.03", "guest_moves_Å": 2.5, "film's_largest_move_Å": 0.8, "lesser_sites_passed": 2}, {"top_eV": 3.4, "top_is": "the highest point of a pull or a band, as no saddle converged", "neighbours_at_the_top_Å": "N 1.99, N 2.37, N 2.38, N 2.50, N 2.82, N 2.98", "next_site_eV": 1.76, "neighbours_there_Å": "N 2.07, N 2.11, N 2.29, N 2.56, Si 2.60, N 2.62, N 2.65", "guest_moves_Å": 1.8, "film's_largest_move_Å": 1.0, "lesser_sites_passed": 2}, {"top_eV": 4.05, "neighbours_at_the_top_Å": "N 1.97, N 2.39, N 2.55, N 2.57, Si 2.61, N 3.05", "next_site_eV": -0.01, "neighbours_there_Å": "N 2.06, N 2.18, N 2.21, N 2.48, Si 2.66, N 2.67, N 2.92", "guest_moves_Å": 6.2, "film's_largest_move_Å": 1.0, "lesser_sites_passed": 4}, {"top_eV": 4.02, "neighbours_at_the_top_Å": "N 2.13, N 2.26, N 2.30, N 2.31, Si 2.44, N 2.51, N 3.04", "next_site_eV": 3.5, "neighbours_there_Å": "N 2.14, N 2.34, N 2.35, N 2.35, Si 2.41, N 2.46, Si 2.51, N 2.60, N 2.65", "guest_moves_Å": 3.5, "film's_largest_move_Å": 1.0, "lesser_sites_passed": 5}, {"top_eV": 6.01, "neighbours_at_the_top_Å": "N 2.03, N 2.11, N 2.16, N 2.21, N 2.33, N 2.36", "next_site_eV": 4.94, "neighbours_there_Å": "N 2.02, N 2.11, N 2.12, N 2.12, N 2.33, N 2.87", "guest_moves_Å": 3.2, "film's_largest_move_Å": 1.4, "lesser_sites_passed": 3}], "film's_bonds_changed_at_the_end": {"broken": {"Si–N": 8}, "made": {"Si–N": 5, "Si–Si": 1}}, "lasting_change_in_the_film_eV": 1.55}}}, "doubts": ["Some of these results are doubtful; see the notes after them."], "notes_on_the_results": {"doubts": ["At the highest top in cell 1, the state in r²SCAN, r²SCAN+rVV10, HSE06 and DD-PBE0 has opposite spins on different atoms, but the structure was found without spin.", "At the highest top in cell 1, the program questions the state or energy in HSE06 and DD-PBE0 (gap_may_close).", "At the lowest site in cell 1, the guest binds to or undoes a flaw of the cell's own (N with 2 bonds, N with 4 bonds, Si with 5 bonds), which may hold some of the charge, and may be rarer in a real film.", "In the single step over the highest top in cell 1, one of the film's atoms moves 1.4 Å, and the guest only 0.2 Å. That may be what frees the guest, or a lower chain may avoid it.", "At the lowest site in cell 2, the guest binds to or undoes a flaw of the cell's own (N with 4 bonds, Si with 5 bonds), which may hold some of the charge, and may be rarer in a real film.", "At the lowest site in cell 3, the guest binds to or undoes a flaw of the cell's own (N with 2 bonds, N with 4 bonds), which may hold some of the charge, and may be rarer in a real film.", "At the lowest site in cell 4, the guest binds to or undoes a flaw of the cell's own (N with 2 bonds, N with 4 bonds), which may hold some of the charge, and may be rarer in a real film.", "In cell 4 the guest leaves the film damaged, so a lower way probably exists, which may be a collective one."]}, "run_times": ["further relaxations at one charge, in r²SCAN at the searches' cutoff, in our DFT code, 4 runs (113 atoms): 75 to 88 s each on one H100.", "a stretch of the search for hops, in r²SCAN at the searches' cutoff, in our DFT code, 8 runs (113 atoms): 317 to 2,636 s each on one H100.", "searches for saddles and their ends with a learned potential, and not DFT, 8 runs (113 atoms): 552 to 830 s each on one shared H100.", "saddles from proposed paths, in r²SCAN at the searches' cutoff, in our DFT code, 4 runs (113 atoms): 112 to 368 s each on one H100.", "single points in r²SCAN, with the search for lower states, in our DFT code, 16 runs (112 to 113 atoms): 66 to 1,175 s each on 8 vCPUs (AMD EPYC 9755).", "single points in r²SCAN, then r²SCAN+rVV10, then PBEsol, with the search for lower states, in our DFT code, 9 runs (113 atoms): 156 to 265 s each on 8 vCPUs (AMD EPYC 9755).", "single points in HSE06, then DD-PBE0, with the search for lower states, in our DFT code, 9 runs (113 atoms): 23 to 43 s each on one H100.", "relaxations of the film with the guest taken out, in r²SCAN at the searches' cutoff, in our DFT code, 4 runs (112 atoms): 230 to 318 s each on 4 vCPUs (AMD EPYC 9755).", "bands that could complete a lower chain, in r²SCAN at the searches' cutoff, in our DFT code (113 atoms): 72 s on one H100."]}